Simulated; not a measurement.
{"formula": "SnTe3O8", "space_group": "Ia-3", "property": "point defect", "of": {"defect": "Te on Sn's site"}, "method": {"name": "r²SCAN supercell at one k-point, searched from several starting structures in PBEsol, relaxed in VASP, given its energies by single points in our DFT code, corrected for its size, and set against HSE06's band edges", "program": "VASP 6.6.1 for the supercells' structures, with our DFT code for their energies, our DFT code for the band edges and the permittivity, and pydefect 0.10.1 for the correction", "known_error": "This sort of defect wasn't checked systematically, but donors' levels deeper than 0.1 eV were 0.4 eV from measured ones on average, and anion vacancies' 0.6 eV; formation energies were 0.5 eV off for Schottky and Frenkel pairs, nearly all in halides, and a like calculation of neutral oxygen vacancies was 0.8 eV off. All those tests but the oxygen vacancies' had VASP's energies for the supercells, and not our DFT code's. The cells weren't relaxed again in our DFT code, which would usually change the energies only slightly. A capture's relaxation and emission peak are more sensitive to that."}, "notes": ["Charges from +2 to 0 were calculated, in a supercell of 48 atoms whose images lie 9.7 Å apart. There, at one mean-value k-point, away from Γ, VASP relaxed ten defect structures with PBEsol, and then, with r²SCAN, the best at each charge that the defect held. A relaxation stops, often at its first step in the second functional, once it is predicted to gain under 4 meV more in the first or 8 meV in the second, and that gain is counted. One that runs out of steps may have up to 50 meV left. The size correction (after Kumagai and Oba) uses a static permittivity of 64.", "The remaining notes are on the crystal's structure and ground state.", "The gap in r²SCAN is typically 20 to 30% too narrow, by our tests."], "caution": "Some of these results are doubtful; see the notes after them.", "structure": {"cell": {"a": 11.256}, "sites": [["Sn", "8a", 0, 0, 0], ["Te", "24d", 0.2024, 0, 0.25], ["O", "16c", 0.1662, 0.1662, 0.1662], ["O", "48e", 0.0674, 0.1391, 0.5966]], "relaxed_in": "r²SCAN", "starting_structure": "a measured one from the Crystallography Open Database"}, "values": {"host_band_gap_eV": 4.65, "stable_charges": [2, 0], "further_charges_may_be_stable": true, "transition_levels": [{"charges": "+2/0", "above_valence_band_eV": 2.36, "below_conduction_band_eV": 2.29}], "formation_energy_with_fermi_level_at_valence_band_top_eV": {"+2": -3.85, "+1": -1.25, "0": 0.87}, "formation_energy_with_fermi_level_in_mid_gap_eV": 0.8, "growth_for_these_energies": {"favours_the_defect": "most", "chemical_potentials_from_elements_at_0_K_eV": {"Te": 0.0, "Sn": -2.61}, "in_equilibrium_with": ["solid TeO₂ from our own calculations"]}, "opposite_growth": {"chemical_potentials_from_elements_at_0_K_eV": {"Te": -1.04, "Sn": -3.41}, "in_equilibrium_with": ["solid SnO₂ from the Materials Project"], "adds_to_formation_energy_eV": 0.24}, "capture_of_a_carrier": {"charge_before": 1, "captures": "electron", "zero_phonon_line_eV": 2.53, "relaxation_energy_eV": 0.99, "mean_phonon_energy_meV": 75, "huang_rhys_factor": 13.2, "classical_barrier_to_nonradiative_capture_eV": 0.59, "emission_peak_if_radiative_eV": 1.53, "emission_width_at_300_K_eV": 0.68}}, "ground_state": {"method": "r²SCAN", "program": "our DFT code", "energy_above_hull_meV_per_atom": 0, "magnetic_order": "none"}, "notes_on_the_results": {"notes": ["Aligned by the mean electrostatic potential, HSE06's valence-band top lies 0.57 eV below r²SCAN's, and its conduction-band bottom 0.26 eV above r²SCAN's, whose gap is 3.82 eV with the supercell's settings. These values leave out spin–orbit coupling, which narrows the ground state's gap by 0.05 eV. Unless it is said below, a deep level stays put while those edges move, so its depth changes by that edge's shift.", "The formation energies and levels are from single points in our DFT code with r²SCAN, at the same k-point, on the structures that VASP relaxed: the perfect cell's and the defect's at charges of +2, +1 and 0. The elements' energies are our DFT code's too, as the chemical potentials are. The structures, the spins, the orbitals that decide which states count and the relaxation that follows a capture are VASP's. So are r²SCAN's own gap and band edges above, and the energy by which the perfect crystal traps a carrier, which therefore compares only roughly with the energies here.", "The level (+2/0) takes more than one electron at once (negative U), and there the charge +1 lies 0.24 eV higher.", "At a charge of +2, it has 6 O at 1.93 Å, where Sn had 6 O at 2.05 Å. At a charge of 0, it has 6 O at 2.14 Å, where Sn had 6 O at 2.05 Å.", "At a charge of +1 the defect can capture an electron from the conduction-band bottom, which frees 2.53 eV. The atoms then move, by 2.3 amu^½ Å in mass-weighted distance, and give 0.99 eV to phonons, so the emission peaks at 1.53 eV. Of that relaxation, 0.45 eV is the correction for the cell's size, mostly for the ions' polarisation beyond it. The motion and its forces are only those within the cell. By the forces that set off that motion, the phonons' mean energy is 75 meV, and so the Huang–Rhys factor is 13. That makes the band 0.64 eV wide at half its height in the cold, and 0.68 eV at 300 K. The two states' parabolas cross 0.59 eV up, which is the classical barrier to capture without light. Any error in HSE06's gap passes into these energies. This capture is at the level (+1/0), 2.13 eV above the valence-band top and 2.53 eV below the conduction-band bottom. That isn't among the levels above, since the state at a charge of +1 misses being stable by 0.24 eV where it comes nearest. In that state, with one unpaired electron and 80% of the atoms' spin on one Te and six O, it has 6 O at 2.05 Å, where Sn had 6 O at 2.05 Å. Stiff modes rule the phonons' mean energy, so the Huang–Rhys factor is a lower bound. The electron is taken from its band's edge, though by this method it first traps itself in this crystal, by 0.46 eV, which would lower the zero-phonon line by as much. In our tests in GaN, this method's emission peaks were 0.15 to 0.9 eV too low.", "No run was made at a negative charge, since the search stops where PBEsol shows no level of the defect's own for more electrons, so such a state isn't ruled out.", "O₂ is taken as no richer than at 1000 K and 1 bar, and all else is at 0 K. With the Fermi level less than 1.92 eV above the valence-band top its energy is below zero, so it would form until it had pushed the Fermi level back.", "Only the nearest neighbours are listed, so longer bonds may be left out. HSE06 often makes so wide a gap too narrow, by a few tenths of an eV or, in the widest, by over 2 eV, so levels may lie further from one edge or both than is given, and one just inside the true gap may be missed. The edges' error also passes into the formation energies of charged states, and of those with a shallow or localised carrier."]}, "run_times": {"this_property": ["Our DFT code, r²SCAN single point (48 atoms, 3×3×3 k-mesh): 22 s on 4 vCPUs (Intel Xeon).", "Our DFT code, HSE06 single point (48 atoms, 2×2×2 k-mesh): 2.0 min on 16 vCPUs (Intel Xeon).", "Our DFT code, r²SCAN single point with band energies (48 atoms, 3×3×3 k-mesh, bands at 4 k-points): 21 s on 16 vCPUs (AMD EPYC).", "Our DFT code, r²SCAN DFPT Γ-point phonons, permittivity and Born charges with their ground state (48 atoms, 3×3×3 k-mesh, further k-points of its own for the field's response): 3.2 min on 16 vCPUs (AMD EPYC).", "pydefect, finite-size charge corrections, 9 runs: 3 s each on 4 vCPUs (AMD EPYC), summing to 27 s.", "Our DFT code, r²SCAN single point, 4 runs (48 atoms, 1 k-point): from 12 s (charged cell) to 37 s (spin-polarised, charged cell) on 4 vCPUs (Intel Xeon), summing to 91 s.", "Its runs, timed or not, include those on the perfect crystal, and any on an element, but not those behind its hull of competing phases."]}}